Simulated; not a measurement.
{"material": "amorphous SiO₂/largely crystalline HfO₂ with an oxide layer of 50% Eu and 50% Nb", "family": "dipole layers between amorphous silica and largely crystalline hafnia", "design": {"dopant": "Eu", "codopant": "Nb", "share": 50}, "added_cations_1e14_per_cm2": {"Eu": 3.63, "Nb": 3.63}, "method": "Learned potentials made this structure. NEP89 quenched the two films, and PET-MAD relaxed them, and then, with every mass set to 25 u, melted the middle of the stack at 5000 K, held it at 3200 K for 4.5 ps, cooled it to 1400 K in 9 ps and then to 100 K, and relaxed it. r²SCAN in VASP at 420 eV (PAW, Γ point, dipole correction) then relaxed it for up to 12 steps, towards 0.12 eV/Å. Atoms tagged 0 stayed where the potentials put them, and those tagged 2 moved as one body. A threshold shift is the vacuum step of a blank, which is the same stack with a layer of HfO₂, less this stack's. The learned potential is poor for open 4f shells, so it melted Y in place of Eu, and only the DFT relaxation tells the two apart. There Eu is trivalent, with its 4f electrons held in the core, so their levels are left out of the gap. Our DFT code has no PAW file of Eu, Gd or Yb with 4f in the core, so VASP calculated these cells. The undoped ones are our DFT code's.", "check_against_measurements": "This method missed its check: for six elements, differences between mean shifts were 0.32 V off, where 0.25 was allowed and predicting no change gives 0.44. That supports a large change's direction, and not its size. The other quantities are unchecked. No measured shift was compared for Eu. No measured shift was compared for Nb.", "limits": "There is no silicon channel, gate metal or fixed charge, and the layer was put at the interface by hand. The potentials have no explicit long-range electrostatics. PET-MAD's energies favour large dipoles more than r²SCAN's do, so it probably exaggerates differences between layers. The slab's free faces can set its gap. The melt's height is fixed by an assumed volume for each oxide, which the added thickness mostly repeats.", "note": "This is one small glass. Its step scatters from glass to glass by 0.6 to 1.2 V, depending on the layer, so only the mean of many is a prediction. A state's shares are of its weight inside VASP's PAW spheres, and another division would give other shares.", "zero_of_the_shifts": "The blank only adds HfO₂ to HfO₂, which should shift nothing, yet its vacuum step lies 0.26 ± 0.05 V from that of the stack with no layer, for an unknown cause. So the zero of these shifts is unsure by about that much, and those from the blank were mostly more negative than the measured ones. This layer's mean shift is negative from the blank and positive from the stack with no layer, so the calculation doesn't show which way it moves a threshold.", "threshold_shift_of_all_cells_V": {"mean": -0.213, "standard_error": 0.067, "cells": 127, "mean_from_the_stack_with_no_layer": 0.052}, "r2SCAN": {"vacuum_step_hafnia_less_silica_eV": -1.689, "slab_gap_eV": 3.192, "highest_filled_state_shares": {"O": 0.92, "Si": 0.0, "Hf": 0.0, "Eu": 0.07, "Nb": 0.0}, "lowest_empty_state_shares": {"O": 0.13, "Si": 0.0, "Hf": 0.03, "Eu": 0.04, "Nb": 0.8}, "threshold_shift_V": 0.071, "largest_force_left_eV_per_angstrom": 0.241, "dopants": {"Eu": {"effective_coordination_number": 4.81, "oxygen_bond_angstrom": 2.248, "share_of_its_oxygens_on_Si": 0.32, "share_of_its_oxygens_on_Hf": 0.58}, "Nb": {"effective_coordination_number": 4.57, "oxygen_bond_angstrom": 1.932, "share_of_its_oxygens_on_Si": 0.11, "share_of_its_oxygens_on_Hf": 0.61}}, "Si_O_Si_bridges": 42, "oxygens_on_one_Si": 12, "O_O_bonds": 0}, "structure_from_the_learned_potentials": {"cell_angstrom": [10.5, 10.5, 30.0], "elements": "O O O O Si O Si O O O O O Si O O Si Si Si O Si Si O O O Si O Si O O Si O O O Si O O O O O Si Si O O Si O O O O O Si Si O O O O O O Si Si O Si O O O Si Si O O Si O O Si O O Hf Hf O O O O O O O O O Hf Hf O Hf O Hf Hf Hf Hf O O Hf O Hf O O O O O O O O Hf Hf O Hf Hf Hf O O O Hf O O O O O O Hf O Hf O O O O O O Hf Hf O O O Hf O O O O Hf Hf Eu O Eu O O Eu O O Nb Nb O O Nb O O O O Nb O O O O Eu O", "tags": "101100001101111010111001000011101101111100010001011101000000111001010010112112121122211212111222212212111212222211222221211211111212212111122212111111111111111111111111", "positions_angstrom": [[3.343, 7.386, 10.863], [8.443, 6.073, 8.005], [6.063, 3.74, 12.067], [5.138, 9.158, 11.689], [9.724, 2.888, 8.486], [2.887, 0.908, 8.191], [4.263, 3.494, 7.159], [10.034, 6.24, 5.995], [0.751, 9.049, 10.332], [0.391, 0.761, 11.72], [4.219, 4.968, 6.492], [9.249, 6.473, 10.502], [3.533, 1.802, 9.442], [5.088, 5.493, 10.242], [0.563, 3.424, 11.468], [7.697, 0.242, 6.016], [10.087, 2.14, 11.323], [8.454, 5.959, 6.372], [4.466, 10.068, 15.064], [2.172, 3.662, 11.413], [6.362, 4.942, 11.064], [3.634, 6.554, 8.354], [2.22, 6.694, 6.189], [9.461, 1.958, 9.808], [1.938, 1.7, 7.104], [7.77, 4.581, 5.782], [6.352, 8.117, 6.276], [4.83, 7.526, 6.131], [7.515, 4.553, 9.956], [5.722, 0.02, 10.978], [6.976, 6.222, 11.88], [3.028, 2.708, 6.403], [8.912, 8.814, 9.124], [8.805, 5.384, 9.408], [8.655, 2.882, 7.299], [6.478, 0.589, 12.315], [3.677, 7.988, 13.485], [4.986, 3.77, 18.781], [2.625, 2.262, 10.671], [4.56, 8.461, 14.76], [7.491, 9.409, 8.659], [9.236, 10.458, 5.573], [0.541, 7.594, 8.09], [1.045, 9.813, 11.716], [6.641, 9.567, 5.544], [3.904, 3.24, 8.751], [10.012, 4.357, 9.121], [6.806, 9.971, 9.968], [6.643, 8.289, 7.858], [3.617, 6.06, 9.937], [8.494, 6.832, 11.891], [2.661, 9.786, 11.833], [7.672, 0.173, 7.65], [0.538, 8.913, 12.977], [0.144, 10.117, 7.857], [0.609, 8.67, 5.689], [5.844, 3.1, 6.988], [0.024, 8.908, 8.938], [0.727, 7.261, 6.49], [7.322, 1.73, 5.464], [0.026, 8.791, 14.482], [8.932, 2.316, 12.394], [2.528, 4.96, 10.453], [1.306, 0.767, 5.932], [0.179, 10.134, 6.227], [3.664, 8.518, 11.942], [0.671, 2.4, 7.905], [8.267, 8.445, 12.006], [3.73, 6.478, 6.756], [7.495, 7.1, 5.73], [4.736, 0.954, 10.136], [7.357, 3.101, 6.37], [7.488, 1.936, 20.058], [2.478, 3.723, 18.907], [7.435, 7.176, 24.108], [1.083, 3.79, 20.489], [4.298, 7.568, 16.075], [8.583, 1.926, 24.536], [1.982, 4.974, 16.056], [8.909, 3.677, 22.723], [10.231, 3.772, 18.935], [10.288, 8.864, 20.882], [3.333, 5.422, 24.533], [0.935, 3.673, 22.53], [0.896, 8.925, 24.488], [1.178, 0.168, 20.396], [9.103, 8.828, 19.174], [8.584, 8.924, 24.536], [9.179, 2.074, 19.042], [6.184, 3.678, 22.523], [3.727, 5.396, 19.286], [6.374, 3.69, 20.277], [1.293, 7.288, 20.414], [7.435, 3.676, 24.109], [3.339, 8.929, 24.532], [6.143, 8.927, 24.477], [4.775, 8.928, 23.003], [6.344, 1.948, 16.244], [10.027, 8.926, 23.014], [3.338, 1.926, 24.532], [2.769, 3.743, 12.903], [3.654, 3.676, 22.715], [5.124, 6.877, 18.778], [2.256, 0.811, 18.737], [2.329, 2.009, 20.856], [3.659, 7.176, 22.723], [7.876, 0.5, 14.559], [4.774, 1.928, 23.002], [7.438, 0.175, 24.109], [0.894, 1.927, 24.491], [10.026, 1.927, 23.015], [2.188, 3.674, 24.113], [5.989, 7.603, 17.175], [7.869, 3.953, 15.078], [8.907, 7.179, 22.718], [6.138, 5.427, 24.48], [2.188, 7.176, 24.113], [6.185, 7.174, 22.521], [0.937, 7.179, 22.529], [7.554, 5.366, 20.461], [3.658, 0.179, 22.716], [2.338, 6.684, 18.52], [5.06, 4.226, 15.731], [2.193, 0.176, 24.114], [6.949, 5.985, 16.405], [6.373, 7.236, 20.435], [7.654, 3.913, 18.31], [10.287, 2.035, 20.827], [4.913, 2.074, 20.814], [0.89, 5.43, 24.481], [2.244, 8.996, 20.348], [8.581, 5.429, 24.532], [4.772, 5.426, 23.005], [1.122, 6.407, 16.919], [6.142, 1.929, 24.476], [5.064, 8.749, 20.889], [10.264, 5.477, 20.791], [9.033, 5.504, 19.013], [7.731, 7.214, 18.674], [8.911, 0.176, 22.723], [0.937, 0.175, 22.533], [6.186, 0.175, 22.523], [7.306, 9.418, 13.357], [10.022, 5.429, 23.008], [6.049, 0.104, 20.294], [7.566, 9.02, 20.378], [7.188, 2.514, 13.361], [9.145, 1.701, 17.005], [5.041, 5.421, 20.87], [3.124, 3.611, 14.991], [10.383, 7.248, 18.854], [10.025, 0.188, 19.079], [9.056, 0.177, 16.012], [4.991, 0.715, 16.592], [3.548, 1.826, 16.31], [5.996, 9.562, 17.275], [3.467, 2.091, 19.3], [4.866, 0.912, 18.533], [0.244, 10.239, 15.264], [8.889, 8.607, 14.606], [0.616, 7.579, 15.365], [6.69, 3.998, 16.496], [8.687, 9.35, 17.212], [2.354, 5.487, 20.774], [9.777, 5.637, 16.989], [6.174, 8.231, 14.455], [8.755, 6.191, 15.134], [9.282, 6.213, 13.133]]}, "structure_after_r2SCAN": {"cell_angstrom": [10.5, 10.5, 30.0], "elements": "O O O O Si O Si O O O O O Si O O Si Si Si O Si Si O O O Si O Si O O Si O O O Si O O O O O Si Si O O Si O O O O O Si Si O O O O O O Si Si O Si O O O Si Si O O Si O O Si O O Hf Hf O O O O O O O O O Hf Hf O Hf O Hf Hf Hf Hf O O Hf O Hf O O O O O O O O Hf Hf O Hf Hf Hf O O O Hf O O O O O O Hf O Hf O O O O O O Hf Hf O O O Hf O O O O Hf Hf Eu O Eu O O Eu O O Nb Nb O O Nb O O O O Nb O O O O Eu O", "tags": "101100001101111010111001000011101101111100010001011101000000111001010010112112121122211212111222212212111212222211222221211211111212212111122212111111111111111111111111", "positions_angstrom": [[3.287, 7.491, 10.798], [8.443, 6.073, 8.005], [5.867, 3.62, 11.84], [5.062, 9.238, 11.777], [9.724, 2.888, 8.486], [2.887, 0.908, 8.191], [4.263, 3.494, 7.159], [10.034, 6.24, 5.995], [0.686, 9.098, 10.364], [0.313, 0.85, 11.734], [4.219, 4.968, 6.492], [9.181, 6.451, 10.552], [3.481, 1.828, 9.447], [5.08, 5.637, 10.262], [0.479, 3.495, 11.417], [7.697, 0.242, 6.016], [9.99, 2.215, 11.336], [8.454, 5.959, 6.372], [4.426, 10.112, 14.943], [2.085, 3.741, 11.358], [6.302, 4.903, 11.009], [3.634, 6.554, 8.354], [2.22, 6.694, 6.189], [9.395, 1.986, 9.814], [1.938, 1.7, 7.104], [7.77, 4.581, 5.782], [6.352, 8.117, 6.276], [4.83, 7.526, 6.131], [7.469, 4.566, 9.906], [5.668, 0.04, 10.939], [6.989, 6.012, 12.016], [3.028, 2.708, 6.403], [8.907, 8.825, 9.145], [8.79, 5.38, 9.409], [8.655, 2.882, 7.299], [6.48, 0.633, 12.212], [3.544, 7.99, 13.439], [4.32, 4.038, 18.865], [2.553, 2.33, 10.645], [4.407, 8.486, 14.712], [7.491, 9.409, 8.659], [9.236, 10.458, 5.573], [0.541, 7.594, 8.09], [0.948, 9.895, 11.743], [6.641, 9.567, 5.544], [3.904, 3.24, 8.751], [10.012, 4.357, 9.121], [6.691, 9.912, 9.923], [6.643, 8.289, 7.858], [3.589, 6.13, 9.93], [8.43, 6.812, 11.945], [2.566, 9.853, 11.856], [7.672, 0.173, 7.65], [0.395, 9.081, 13.041], [0.144, 10.117, 7.857], [0.609, 8.67, 5.689], [5.844, 3.1, 6.988], [0.024, 8.908, 8.938], [0.727, 7.261, 6.49], [7.322, 1.73, 5.464], [-0.2, 9.006, 14.524], [8.856, 2.433, 12.434], [2.494, 5.027, 10.41], [1.306, 0.767, 5.932], [0.179, 10.134, 6.227], [3.564, 8.582, 11.926], [0.671, 2.4, 7.905], [8.006, 8.398, 12.016], [3.73, 6.478, 6.756], [7.495, 7.1, 5.73], [4.652, 0.962, 10.149], [7.357, 3.101, 6.37], [6.814, 2.197, 20.074], [1.801, 4.005, 18.969], [6.753, 7.429, 24.135], [0.405, 4.049, 20.533], [3.985, 7.739, 16.064], [7.9, 2.18, 24.563], [1.351, 5.131, 16.189], [8.227, 3.931, 22.75], [9.591, 4.03, 18.958], [9.617, 9.108, 20.923], [2.65, 5.676, 24.56], [0.253, 3.927, 22.557], [0.214, 9.179, 24.515], [0.465, 0.438, 20.425], [8.452, 9.048, 19.224], [7.902, 9.178, 24.563], [8.501, 2.349, 19.05], [5.501, 3.932, 22.55], [3.064, 5.656, 19.359], [5.697, 3.919, 20.342], [0.63, 7.552, 20.457], [6.753, 3.93, 24.136], [2.656, 9.183, 24.559], [5.46, 9.181, 24.504], [4.092, 9.182, 23.03], [5.824, 2.129, 16.261], [9.344, 9.18, 23.041], [2.655, 2.18, 24.559], [2.628, 3.876, 12.86], [2.972, 3.93, 22.742], [4.487, 7.099, 18.851], [1.481, 1.119, 18.756], [1.634, 2.245, 20.933], [2.976, 7.43, 22.75], [7.442, 0.58, 14.607], [4.092, 2.182, 23.029], [6.756, 0.428, 24.136], [0.211, 2.181, 24.518], [9.344, 2.181, 23.042], [1.506, 3.928, 24.14], [5.482, 7.822, 17.358], [7.27, 4.218, 15.034], [8.225, 7.433, 22.745], [5.455, 5.68, 24.507], [1.506, 7.43, 24.14], [5.502, 7.428, 22.548], [0.254, 7.432, 22.556], [6.875, 5.58, 20.462], [2.975, 0.432, 22.743], [1.7, 6.944, 18.58], [4.408, 4.388, 15.842], [1.51, 0.429, 24.141], [6.331, 6.16, 16.547], [5.711, 7.466, 20.513], [7.063, 4.088, 18.336], [9.597, 2.303, 20.843], [4.237, 2.311, 20.855], [0.208, 5.684, 24.508], [1.54, 9.278, 20.362], [7.898, 5.682, 24.559], [4.089, 5.679, 23.032], [0.506, 6.603, 16.99], [5.46, 2.182, 24.503], [4.383, 8.952, 20.926], [9.577, 5.712, 20.834], [8.378, 5.73, 19.041], [7.103, 7.436, 18.747], [8.228, 0.43, 22.75], [0.254, 0.429, 22.56], [5.503, 0.429, 22.55], [7.069, 9.46, 13.32], [9.34, 5.683, 23.035], [5.369, 0.306, 20.212], [6.916, 9.198, 20.44], [6.993, 2.601, 13.34], [8.606, 1.885, 17.03], [4.363, 5.673, 20.934], [2.492, 3.746, 15.0], [9.726, 7.468, 18.921], [9.281, 0.429, 19.146], [8.654, 0.317, 16.05], [4.496, 0.846, 16.538], [2.991, 1.797, 16.05], [5.442, 9.784, 17.58], [2.783, 2.353, 19.347], [4.137, 1.209, 18.471], [-0.103, 10.48, 15.296], [8.659, 8.819, 14.555], [0.388, 7.873, 15.492], [6.101, 4.208, 16.51], [8.169, 9.43, 17.188], [1.672, 5.745, 20.821], [9.112, 5.955, 16.995], [6.031, 8.158, 14.442], [8.095, 6.454, 15.082], [9.224, 6.377, 13.259]]}, "run_times": ["melt and quench of 2 cells with the learned potential PET-MAD, 64 runs (168 atoms): 2,501 to 6,194 s each on 4 vCPUs (AMD EPYC, Intel Xeon).", "r²SCAN relaxation in VASP, 128 runs (168 atoms): 1,434 to 18,487 s each on 16 vCPUs (AMD EPYC, Intel Xeon).", "HSE06 single point in VASP, 4 runs (168 atoms): 1,682 to 2,807 s each on 16 vCPUs (AMD EPYC, Intel Xeon)."]}